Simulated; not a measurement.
{"formula": "La5Gd3O12", "space_group": "P1", "property": "electronic permittivity and Born charges", "method": {"name": "HSE06 perturbation theory, with the ions held, on the structure from r²SCAN, in its magnetic order", "program": "dft", "known_error": "In our tests of HSE06 on 15 magnetic insulators, beside four in which it gave no value or didn't finish, the electronic permittivity was typically 6% from the measured one, and no crystal's mean error was much over 10%, except in two compounds of Eu, whose values were 20 and 51% too high."}, "notes": ["The indices and the reflectance, at normal incidence, hold well below the gap and above the vibrations, and the polarisability is by Clausius and Mossotti's relation. A single permittivity is a mean over directions, and the single index and the reflectance follow from the mean electronic permittivity. The principal indices are listed lowest first, and the birefringence is their spread.", "Tensors have x along a and y in the plane of a and b, and a Born tensor is that of the atom at its site's listed position, with a row for each direction of the field. An element's sites are numbered in the structure's order.", "The structure's stability wasn't tested in HSE06.", "The remaining notes are on the crystal's structure and ground state.", "The gap in r²SCAN is typically 20 to 30% too narrow, by our tests.", "r²SCAN can choose the wrong magnetic order, or give one to a crystal that really has none."], "caution": "The crystal's structure or ground state is in some doubt; see the notes after the results.", "structure": {"cell": {"a": 9.636, "b": 9.663, "c": 9.665, "alpha": 109.42, "beta": 109.34, "gamma": 109.43}, "sites": [["La", "1a", 0, 0, 0], ["La", "1a", 0.0011, 0.5035, 0.5103], ["La", "1a", 0.2249, 0.7523, 0.9771], ["La", "1a", 0.2512, 0.47, 0.2298], ["La", "1a", 0.4983, 0.4943, 0.0012], ["La", "1a", 0.5083, 0.0131, 0.5176], ["La", "1a", 0.7235, 0.7509, 0.4815], ["La", "1a", 0.7535, 0.0331, 0.2878], ["La", "1a", 0.7743, 0.25, 0.0316], ["La", "1a", 0.9771, 0.7293, 0.2574], ["Gd", "1a", 0.0337, 0.2824, 0.7562], ["Gd", "1a", 0.253, 0.9751, 0.7284], ["Gd", "1a", 0.2839, 0.2553, 0.5397], ["Gd", "1a", 0.4691, 0.221, 0.2594], ["Gd", "1a", 0.5277, 0.7785, 0.7553], ["Gd", "1a", 0.7481, 0.531, 0.7828], ["O", "1a", 0.0074, 0.7678, 0.036], ["O", "1a", 0.0354, 0.5123, 0.275], ["O", "1a", 0.038, 0.2647, 0.5016], ["O", "1a", 0.2299, 0.2359, 0.2793], ["O", "1a", 0.2362, 0.9858, 0.4755], ["O", "1a", 0.2543, 0.0233, 0.9809], ["O", "1a", 0.2531, 0.2258, 0.7697], ["O", "1a", 0.2676, 0.5336, 0.0121], ["O", "1a", 0.2748, 0.7352, 0.7477], ["O", "1a", 0.4633, 0.7354, 0.4875], ["O", "1a", 0.4729, 0.9697, 0.2443], ["O", "1a", 0.4844, 0.5283, 0.7579], ["O", "1a", 0.5117, 0.4659, 0.2493], ["O", "1a", 0.5194, 0.0343, 0.7762], ["O", "1a", 0.5408, 0.2814, 0.5357], ["O", "1a", 0.7252, 0.2722, 0.267], ["O", "1a", 0.7308, 0.4627, 0.9826], ["O", "1a", 0.7402, 0.767, 0.2363], ["O", "1a", 0.75, 0.9827, 0.0246], ["O", "1a", 0.7629, 0.7518, 0.7376], ["O", "1a", 0.78, 0.0372, 0.5543], ["O", "1a", 0.9544, 0.4812, 0.7371], ["O", "1a", 0.9855, 0.7556, 0.5299], ["O", "1a", 0.9888, 0.2316, 0.9602]], "relaxed_in": "r²SCAN", "starting_structure": "a guess, made by putting other elements into another crystal's structure, and relaxing or resizing it with learned potentials"}, "values": {"electronic_permittivity": 3.74, "refractive_index": 1.93, "principal_refractive_indices": [1.932, 1.933, 1.935], "birefringence": 0.003, "reflectance_below_the_gap": 0.101, "electronic_polarisability_Å3_per_formula_unit": 39.6, "electronic_permittivity_tensor": [[3.74, 0, 0], [0, 3.74, 0], [0, 0, 3.74]], "born_charges_e": [{"site": "La1", "mean": 4.02, "tensor": [[4.29, -0.22, 0.49], [-0.26, 4.28, 0.59], [0.45, 0.59, 3.5]]}, {"site": "La2", "mean": 4.01, "tensor": [[3.0, 0.02, 0.02], [0.03, 4.54, 0.01], [0.04, -0.01, 4.49]]}, {"site": "La3", "mean": 3.92, "tensor": [[3.68, -0.15, -0.04], [-0.11, 4.15, 0.33], [-0.05, 0.35, 3.94]]}, {"site": "La4", "mean": 3.93, "tensor": [[4.24, 0.17, 0.21], [0.19, 3.69, 0.2], [0.17, 0.17, 3.86]]}, {"site": "La5", "mean": 4.02, "tensor": [[4.42, 0.52, 0], [0.48, 3.15, 0.01], [0.05, 0.03, 4.5]]}, {"site": "La6", "mean": 4.04, "tensor": [[4.39, -0.24, -0.42], [-0.17, 4.17, -0.68], [-0.45, -0.67, 3.55]]}, {"site": "La7", "mean": 3.93, "tensor": [[4.19, 0.16, -0.29], [0.11, 3.67, -0.15], [-0.3, -0.18, 3.95]]}, {"site": "La8", "mean": 3.92, "tensor": [[3.64, -0.02, -0.15], [-0.03, 4.26, -0.27], [-0.09, -0.24, 3.87]]}, {"site": "La9", "mean": 3.94, "tensor": [[3.63, -0.1, 0.07], [-0.06, 4.2, 0.31], [0.09, 0.34, 3.97]]}, {"site": "La10", "mean": 3.95, "tensor": [[3.67, 0.08, 0.1], [0.06, 3.75, -0.11], [0.06, -0.06, 4.41]]}, {"site": "Gd1", "mean": 3.7, "tensor": [[3.48, 0.06, 0.14], [0.05, 3.47, -0.08], [0.1, -0.06, 4.16]]}, {"site": "Gd2", "mean": 3.7, "tensor": [[3.49, 0.07, -0.06], [0.03, 4.01, -0.26], [-0.02, -0.24, 3.59]]}, {"site": "Gd3", "mean": 3.69, "tensor": [[3.96, 0.07, -0.35], [0.03, 3.41, -0.08], [-0.37, -0.07, 3.7]]}, {"site": "Gd4", "mean": 3.7, "tensor": [[3.94, -0.32, 0.07], [-0.33, 3.72, -0.08], [0.11, -0.11, 3.45]]}, {"site": "Gd5", "mean": 3.71, "tensor": [[3.99, -0.32, 0.07], [-0.3, 3.73, -0.02], [0.11, -0.08, 3.4]]}, {"site": "Gd6", "mean": 3.7, "tensor": [[3.89, 0.18, 0.25], [0.22, 3.61, 0.17], [0.23, 0.13, 3.6]]}, {"site": "O1", "mean": -2.63, "tensor": [[-2.68, -0.15, 0.24], [-0.18, -2.75, 0.31], [0.27, 0.33, -2.46]]}, {"site": "O2", "mean": -2.64, "tensor": [[-2.94, 0.24, 0.23], [0.19, -2.55, 0.03], [0.24, 0.02, -2.44]]}, {"site": "O3", "mean": -2.56, "tensor": [[-2.89, 0.14, -0.3], [0.14, -2.41, -0.01], [-0.21, -0.04, -2.36]]}, {"site": "O4", "mean": -2.55, "tensor": [[-2.24, 0.01, -0.02], [0.04, -2.54, 0.22], [-0.09, 0.27, -2.87]]}, {"site": "O5", "mean": -2.57, "tensor": [[-2.56, -0.19, -0.21], [-0.16, -2.72, -0.32], [-0.2, -0.37, -2.44]]}, {"site": "O6", "mean": -2.53, "tensor": [[-2.46, -0.04, 0.24], [-0.07, -2.24, 0.09], [0.22, -0.01, -2.91]]}, {"site": "O7", "mean": -2.52, "tensor": [[-2.53, 0.24, 0.04], [0.33, -2.69, -0.25], [0.04, -0.19, -2.34]]}, {"site": "O8", "mean": -2.61, "tensor": [[-2.62, 0.28, -0.08], [0.26, -2.81, 0.29], [-0.02, 0.26, -2.41]]}, {"site": "O9", "mean": -2.57, "tensor": [[-2.91, -0.35, 0.07], [-0.29, -2.32, 0.01], [0.03, 0, -2.48]]}, {"site": "O10", "mean": -2.58, "tensor": [[-2.28, 0.03, 0.05], [0.02, -2.53, -0.26], [0.09, -0.21, -2.92]]}, {"site": "O11", "mean": -2.61, "tensor": [[-2.59, -0.08, -0.22], [-0.09, -2.28, -0.04], [-0.28, -0.02, -2.96]]}, {"site": "O12", "mean": -2.51, "tensor": [[-2.16, -0.01, 0.03], [-0.08, -2.99, -0.06], [0.01, -0.01, -2.38]]}, {"site": "O13", "mean": -2.59, "tensor": [[-2.33, 0, -0.02], [-0.08, -3.01, -0.05], [-0.03, -0.02, -2.41]]}, {"site": "O14", "mean": -2.59, "tensor": [[-2.65, -0.14, -0.27], [-0.17, -2.25, -0.03], [-0.32, -0.01, -2.88]]}, {"site": "O15", "mean": -2.53, "tensor": [[-2.23, 0.01, -0.01], [0.06, -2.48, -0.26], [0.07, -0.22, -2.88]]}, {"site": "O16", "mean": -2.58, "tensor": [[-2.89, -0.29, 0.03], [-0.21, -2.41, 0.02], [0, 0.02, -2.44]]}, {"site": "O17", "mean": -2.59, "tensor": [[-2.57, 0.23, -0.05], [0.21, -2.84, 0.39], [-0.03, 0.32, -2.38]]}, {"site": "O18", "mean": -2.64, "tensor": [[-2.71, 0.24, 0.06], [0.3, -2.78, -0.24], [0.06, -0.24, -2.44]]}, {"site": "O19", "mean": -2.58, "tensor": [[-2.51, -0.06, 0.25], [-0.05, -2.27, 0.04], [0.21, -0.01, -2.96]]}, {"site": "O20", "mean": -2.59, "tensor": [[-2.22, 0, -0.05], [0.02, -2.68, 0.26], [-0.08, 0.31, -2.86]]}, {"site": "O21", "mean": -2.59, "tensor": [[-2.54, -0.19, -0.17], [-0.17, -2.73, -0.23], [-0.19, -0.31, -2.5]]}, {"site": "O22", "mean": -2.53, "tensor": [[-2.86, 0.24, 0.24], [0.14, -2.39, 0.03], [0.19, 0.03, -2.33]]}, {"site": "O23", "mean": -2.59, "tensor": [[-2.93, 0.06, -0.36], [0.08, -2.44, -0.07], [-0.3, -0.07, -2.4]]}, {"site": "O24", "mean": -2.59, "tensor": [[-2.59, -0.16, 0.15], [-0.18, -2.69, 0.24], [0.23, 0.29, -2.48]]}]}, "ground_state": {"method": "r²SCAN", "program": "dft", "energy_above_hull_meV_per_atom": 14, "magnetic_order": "ferrimagnetic", "kind_of_order_is_decided_in_this_method": false}, "notes_on_the_results": {"notes": ["The remaining notes are on the crystal's structure and ground state.", "The magnetic order is undecided, since the lowest states are too close to rank with confidence.", "The gap depends on the order: in r²SCAN and on the same k-points, another state, with opposed spins and no net moment, has a gap that is 0.06 eV wider."]}, "run_times": {"this_property": ["HSE06 single point (40 atoms, 8 k-points, spin-polarised): 2.5 min on 16 vCPUs (AMD EPYC).", "HSE06 DFPT permittivity and Born charges with their ground state (40 atoms, 8 k-points, further k-points of its own for the field's response, spin-polarised): 21 min on 32 vCPUs (AMD EPYC).", "Together these used 12 vCPU-hours."]}}